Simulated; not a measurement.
{"formula": "BaGa2O4", "space_group": "Cc", "property": "Seebeck coefficient against doping and temperature", "of": {"carriers": "holes"}, "method": {"name": "Boltzmann equation at a constant relaxation time, on HSE06's bands with spin–orbit coupling, as our own script fitted them to its levels and r²SCAN's", "program": "The DFT code and BoltzTraP2 26.3.1", "known_error": "In our only tests with gaps over 1 eV in r²SCAN, on three oxides and TiCoSb, whose gaps reach 2.2 eV, it fell short of all 14 measured coefficients, typically by a third."}, "notes": ["BoltzTraP2 interpolated the bands from 134 k-points that symmetry leaves distinct, and misses further points near the edges by about 1 meV.", "Each mass is that of one parabolic band with as many holes and the same conductivity or Seebeck coefficient.", "The values without an axis are for grains of all orientations side by side. In so low a symmetry the axes are the conductivity's principal ones, which are found anew at each doping and temperature.", "While one sign of carrier conducts, the coefficient depends on how the relaxation time changes with energy, and not on its length. The second set of values has scattering in proportion to the density of states, which in doped crystals missed measurements by more, nearly always falling short, and sometimes had the wrong sign.", "Doping only moves the Fermi level in the static crystal's bands, which is crude at 10²¹ per cm³. Phonon drag and polarons are left out, and whether the crystal can be so doped or so heated isn't calculated.", "The remaining notes are on the crystal's structure and ground state.", "The gap in r²SCAN is typically 20 to 30% too narrow, by our tests."], "caution": "Some of these results are doubtful; see the notes after them.", "structure": {"cell": {"a": 7.554, "b": 13.227, "c": 5.887, "beta": 129.23}, "sites": [["Ba", "4a", 0, 0.1265, 0], ["Ga", "4a", 0.113, 0.4338, 0.7511], ["Ga", "4a", 0.3216, 0.2206, 0.8103], ["O", "4a", 0.1031, 0.2457, 0.4134], ["O", "4a", 0.2318, 0.4835, 0.5756], ["O", "4a", 0.2293, 0.3115, 0.9551], ["O", "4a", 0.3121, 0.0928, 0.9348]], "relaxed_in": "r²SCAN", "starting_structure": "a calculated one from the Alexandria database"}, "values": {"net_doping_per_cm3": [1e+18, 1e+19, 1e+20, 1e+21], "seebeck_coefficient_microvolt_per_K": {"300 K": [743, 545, 348, 158], "600 K": [811, 612, 414, 217], "900 K": [851, 653, 454, 257]}, "seebeck_coefficient_with_scattering_by_density_of_states_microvolt_per_K": {"300 K": [695, 497, 300, 114], "600 K": [773, 575, 377, 181], "900 K": [820, 622, 424, 227]}, "seebeck_coefficient_by_axis_microvolt_per_K": {"best conducting": {"300 K": [726, 528, 330, 138], "600 K": [794, 596, 397, 201], "900 K": [836, 638, 439, 242]}, "second": {"300 K": [796, 597, 400, 204], "600 K": [833, 635, 436, 235], "900 K": [858, 660, 461, 261]}, "third": {"300 K": [742, 543, 346, 157], "600 K": [825, 627, 429, 235], "900 K": [877, 679, 480, 285]}}, "conductivity_over_relaxation_time_1e18_per_ohm_m_s": {"300 K": [0.0045, 0.045, 0.45, 3.9], "600 K": [0.0028, 0.028, 0.28, 2.5], "900 K": [0.002, 0.02, 0.19, 1.8]}, "conductivity_over_relaxation_time_by_axis_1e18_per_ohm_m_s": {"best conducting": {"300 K": [0.0084, 0.084, 0.82, 6.7], "600 K": [0.0045, 0.045, 0.44, 3.9], "900 K": [0.0029, 0.029, 0.29, 2.7]}, "second": {"300 K": [0.0028, 0.028, 0.28, 2.9], "600 K": [0.0023, 0.023, 0.23, 2.2], "900 K": [0.0017, 0.017, 0.17, 1.7]}, "third": {"300 K": [0.0025, 0.024, 0.24, 2.1], "600 K": [0.0016, 0.016, 0.16, 1.5], "900 K": [0.0012, 0.012, 0.12, 1.2]}}, "fermi_level_below_the_valence_band_top_eV": {"300 K": [-0.17, -0.11, -0.05, 0.02], "600 K": [-0.4, -0.28, -0.16, -0.03], "900 K": [-0.64, -0.46, -0.29, -0.1]}, "conductivity_mass_in_electron_masses": {"300 K": [6.2, 6.2, 6.3, 7.2], "600 K": [10, 10, 10, 11], "900 K": [14, 14, 14, 15]}, "seebeck_mass_in_electron_masses": {"300 K": [6.9, 6.9, 6.9, 6.6], "600 K": [5.8, 5.8, 5.8, 5.6], "900 K": [5.3, 5.3, 5.3, 5.2]}, "highest_power_factor_over_relaxation_time_1e10_W_per_m_K2_s": {"300 K": 9.9, "600 K": 12, "900 K": 12}, "doping_at_that_power_factor_per_cm3": {"300 K": 8e+20, "600 K": 1e+21, "900 K": 1e+21}, "seebeck_coefficient_at_that_power_factor_microvolt_per_K": {"300 K": 176, "600 K": 217, "900 K": 257}, "gap_of_these_bands_eV": 4.68}, "ground_state": {"method": "r²SCAN", "program": "dft", "energy_above_hull_meV_per_atom": 58, "magnetic_order": "none"}, "notes_on_the_results": {"notes": ["The holes are so heavy that they may hop rather than move in bands, which the calculation assumes.", "The bands are r²SCAN's, corrected by a fit to HSE06's own levels at 39 k-points. Near the edges the fit misses a point that is left out of it by about 3 meV, on average.", "The bands have a gap of 4.68 eV, against a gap of 3.57 eV in r²SCAN with spin–orbit coupling.", "Within 0.3 eV of their top, the valence bands have maxima at the zone-boundary point k = (0, 1, 0) (one valley), at Γ (one valley, 0.07 eV lower), at Γ (one valley, 0.21 eV lower), at a point near k = (0.26, 0.01, −0.35) (2 valleys, in one spin–orbit branch, 0.26 eV lower) and further off at other points. Here k is in the reciprocal axes of the conventional cell. Valleys with a barrier of under 15 meV between them count as one. Where the coupling parts the spins, a valley that is named for a point may lie beside it.", "The highest power factor is sought among the dopings of 10¹⁷ to 10²¹ per cm³ that give the coefficient the carriers' own sign, and leave the Fermi level within 0.5 eV of the gap. At 600 and 900 K it is still rising at one of those limits.", "The remaining notes are on the crystal's structure and ground state.", "The crystal lies 58 meV per atom above another structure of this formula, one built by analogy with a form of BaFe₂O₄, in space group Cmc2_1."]}, "run_times": {"this_property": ["r²SCAN+SOC single point with band energies, 4 runs (14 atoms, 36 k-points): from 10 s (bands at 9 k-points) to 48 s (bands at 67 k-points) on 16 vCPUs, summing to 2.0 min.", "Gaussian-process model of a hybrid's correction to the bands, 3 runs: 1 to 2 s each on 4 vCPUs (AMD EPYC), summing to 4 s.", "HSE06+SOC single point with band energies, 2 runs (14 atoms, 20 k-points, light settings): 2.4 min (bands at 18 k-points) and 5.5 min (bands at 12 k-points) on 16 vCPUs.", "BoltzTraP2, band interpolation and Boltzmann transport (14 atoms, 26 bands, 134 irreducible k-points): 9 s on 4 vCPUs (AMD EPYC).", "BoltzTraP2, band interpolation and search for valleys (14 atoms, 26 bands, 134 irreducible k-points): 3 s on 4 vCPUs (AMD EPYC).", "Together these used 2.6 vCPU-hours."]}}